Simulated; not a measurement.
{"formula": "C10H8Cl2CoN2", "space_group": "P-1", "property": "orbital make-up of the electronic states", "method": {"name": "r²SCAN+rVV10, with Löwdin's projections of the states", "program": "our DFT code", "known_error": "In our tests on 61 crystals, our DFT code and VASP agreed within 0.05 eV on a centre and 1 point on a share nine times in ten, but another choice of orbitals often changes a share by 10 to 60% of itself, and typically moves a centre by 0.1 eV, or by 0.3 for an early metal's d and 0.7 for a metal's p."}, "notes": ["Our DFT code projects the states on free atoms' orbitals, made orthogonal by Löwdin's method, and our own script averages over energy, so counts and shares are approximate.", "A shell's centre is the mean energy of the middle 80% of its filled states, over all its element's atoms, and its marks are the means around their 10% and 90% points. Its count includes its share of the bonds, so a formally empty shell has one too.", "What a shell has below the lowest energy that is counted, as in the 2s bands of N, O and F, is left out, so its count can be short.", "Energies are from the valence-band top, and states are counted down to −12 eV. A shell may have gaps between its marks, so its centre is a mean and needn't be a level. Weight in a distant band can pull a mark far out, and the centre too.", "The shares of the highest filled and the lowest empty state are means over any states that are degenerate with them. Those within 0.3 eV can differ, since a flatter band nearby can outweigh that state.", "The rest of the states lies in shells that aren't named, such as most elements' outer s, or in no orbital, as between the atoms. Most metals' empty p shells aren't projected on, so their neighbours' counts and shares take in part of that weight.", "The remaining notes are on the crystal's structure and ground state.", "Without a U, the gap in r²SCAN+rVV10 of a compound with moments on an open d shell can be several times too narrow.", "r²SCAN+rVV10 can choose the wrong magnetic order, or give one to a crystal that really has none."], "caution": "The crystal's structure or ground state is in some doubt; see the notes after the results.", "structure": {"cell": {"a": 8.054, "b": 8.183, "c": 8.552, "alpha": 108.76, "beta": 107.41, "gamma": 91.36}, "sites": [["N", "2i", 0.1701, 0.4383, 0.1877], ["N", "2i", 0.2462, 0.2851, 0.9057], ["H", "2i", 0.1029, 0.4128, 0.3927], ["H", "2i", 0.1192, 0.7331, 0.5426], ["H", "2i", 0.1899, 0.9347, 0.3961], ["H", "2i", 0.2557, 0.812, 0.1223], ["H", "2i", 0.2834, 0.0555, 0.7379], ["H", "2i", 0.3254, 0.6897, 0.9001], ["H", "2i", 0.3854, 0.1978, 0.5577], ["H", "2i", 0.409, 0.5233, 0.6464], ["Co", "2i", 0.1719, 0.1757, 0.0639], ["C", "2i", 0.1361, 0.5061, 0.3376], ["C", "2i", 0.1437, 0.6836, 0.419], ["C", "2i", 0.1848, 0.7951, 0.3392], ["C", "2i", 0.2131, 0.5464, 0.1115], ["C", "2i", 0.2196, 0.726, 0.1834], ["C", "2i", 0.2574, 0.4601, 0.9529], ["C", "2i", 0.291, 0.195, 0.7669], ["C", "2i", 0.3142, 0.5491, 0.8602], ["C", "2i", 0.3481, 0.2745, 0.6682], ["C", "2i", 0.3602, 0.4547, 0.7165], ["Cl", "2i", 0.0532, 0.9026, 0.8323], ["Cl", "2i", 0.4305, 0.1426, 0.2423]], "relaxed_in": "r²SCAN+rVV10", "starting_structure": "a measured one from the Crystallography Open Database"}, "values": {"filled_shells": {"N 2p": {"electrons_per_atom": 3.4, "centre_eV": -5.29, "lower_mark_eV": -9.6, "upper_mark_eV": -2.3}, "H 1s": {"electrons_per_atom": 0.7, "centre_eV": -6.55, "lower_mark_eV": -9.9, "upper_mark_eV": -4.1}, "Co 3d": {"electrons_per_atom": 7.3, "centre_eV": -2.22, "lower_mark_eV": -4.5, "upper_mark_eV": -0.2}, "C 2p": {"electrons_per_atom": 2.6, "centre_eV": -5.61, "lower_mark_eV": -9.5, "upper_mark_eV": -2.3}, "Cl 3p": {"electrons_per_atom": 5.6, "centre_eV": -2.65, "lower_mark_eV": -4.4, "upper_mark_eV": -1.2}}, "shares_within_0.3_eV_of_the_valence_band_top_percent": {"Co 3d": 72, "Cl 3p": 20, "C 2p": 6, "N 2p": 1, "the rest": 1}, "shares_within_0.3_eV_of_the_conduction_band_bottom_percent": {"Co 3d": 55, "C 2p": 27, "N 2p": 9, "Cl 3p": 5, "the rest": 3}, "shares_of_the_highest_filled_state_percent": {"Co 3d": 74, "Cl 3p": 20, "C 2p": 4, "the rest": 1}, "shares_of_the_lowest_empty_state_percent": {"C 2p": 44, "Co 3d": 33, "N 2p": 15, "Cl 3p": 3, "the rest": 5}, "other_spins_edge_below_the_valence_band_top_eV": 0.47, "other_spins_edge_above_the_conduction_band_bottom_eV": 0.14, "top_and_bottom_have_opposite_spins": false}, "ground_state": {"method": "r²SCAN+rVV10", "program": "our DFT code", "energy_above_hull_meV_per_atom": 216, "magnetic_order": "ferromagnetic", "kind_of_order_is_decided_in_this_method": false}, "notes_on_the_results": {"notes": ["The remaining notes are on the crystal's structure and ground state.", "The magnetic order is undecided, since the lowest states are too close to rank with confidence.", "The gap depends on the order: in r²SCAN+rVV10 and on the same k-points, another state, with opposed spins and no net moment, has a gap that is 0.05 eV wider."]}, "run_times": {"this_property": ["Our DFT code, r²SCAN+rVV10 single point with density of states (46 atoms, 4×4×4 k-mesh, 8×8×8 k-mesh for the density of states, spin-polarised): 11 min on 16 vCPUs (AMD EPYC)."]}}